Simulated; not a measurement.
{"formula": "LaSc2Pt2", "space_group": "I4/mmm", "property": "orbital make-up of the electronic states", "method": {"name": "r²SCAN, with Löwdin's projections of the states", "program": "our DFT code", "known_error": "In our tests on 61 crystals, our DFT code and VASP agreed within 0.05 eV on a centre and 1 point on a share nine times in ten, but another choice of orbitals often changes a share by 10 to 60% of itself, and typically moves a centre by 0.1 eV, or by 0.3 for an early metal's d and 0.7 for a metal's p."}, "notes": ["Our DFT code projects the states on free atoms' orbitals, made orthogonal by Löwdin's method, and our own script averages over energy, so counts and shares are approximate.", "A shell's centre is the mean energy of the middle 80% of its filled states, over all its element's atoms, and its marks are the means around their 10% and 90% points. Its count includes its share of the bonds, so a formally empty shell has one too.", "Energies are from the Fermi level, and states are counted down to −12 eV, or −17 for La 5d and Sc 3d. A shell may have gaps between its marks, so its centre is a mean and needn't be a level. Weight in a distant band can pull a mark far out, and the centre too.", "Densities of states are of both spins, and are converged to about 5%, except beside narrow peaks and in dips. Those at the Fermi level are averaged over about 0.1 eV, so beside a steep edge they take in its tail.", "The rest of the states lies in shells that aren't named, such as most elements' outer s, or in no orbital, as between the atoms. Most metals' empty p shells aren't projected on, so their neighbours' counts and shares take in part of that weight.", "The d shells of La and Sc are wide enough to take in part of the neighbours' states, so their weight in the filled states and at the Fermi level can be too high.", "The f shell of La is empty in the free atom, so its count is mixed in from other states, and its weight in the filled states and at the Fermi level depends much on the projection.", "These states are calculated without spin–orbit coupling, which would split Pt 5d."], "caution": "The crystal's structure or ground state is in some doubt; see the notes after the results.", "values": {"filled_shells": {"La 5d": {"electrons_per_atom": 2.1, "centre_eV": -2.12, "lower_mark_eV": -4.8, "upper_mark_eV": -0.1}, "La 4f": {"electrons_per_atom": 0.1, "centre_eV": -2.02, "lower_mark_eV": -4.3, "upper_mark_eV": -0.1}, "Sc 3d": {"electrons_per_atom": 1.8, "centre_eV": -2.26, "lower_mark_eV": -4.4, "upper_mark_eV": -0.2}, "Pt 5d": {"electrons_per_atom": 8.9, "centre_eV": -3.87, "lower_mark_eV": -4.6, "upper_mark_eV": -3.0}}, "states_at_the_fermi_level_per_eV_per_atom": 1.26, "mean_states_per_eV_per_atom_in_ranges_from_the_fermi_level": {"−1.5 to 0 eV": 0.56, "−0.3 to 0 eV": 0.91, "0 to 0.3 eV": 1.31, "0 to 1.5 eV": 1.15}, "shares_at_the_fermi_level_percent": {"Sc 3d": 40, "La 5d": 35, "Pt 5d": 5, "La 4f": 2, "the rest": 18}, "states_at_the_fermi_level_per_eV_per_atom_of_its_element": {"La 5d": 2.2, "La 4f": 0.15, "Sc 3d": 1.25, "Pt 5d": 0.16}}, "structure": {"cell": {"a": 4.438, "c": 11.609}, "sites": [["La", "2a", 0, 0, 0], ["Sc", "4d", 0, 0.5, 0.25], ["Pt", "4e", 0, 0, 0.383]], "relaxed_in": "r²SCAN", "starting_structure": "a calculated one from the Alexandria database"}, "ground_state": {"method": "r²SCAN", "program": "our DFT code", "energy_above_hull_meV_per_atom": 41, "magnetic_order": "ferromagnetic", "kind_of_order_is_decided_in_this_method": false}, "notes_on_the_results": {"notes": ["Within 1.5 eV of the Fermi level the density of states, per eV and atom and averaged over about 0.1 eV, is highest (2.52) at the upper end of that range. Within 1.5 eV of the Fermi level it is lowest (0.37) at the lower end of that range.", "The remaining notes are on the crystal's structure and ground state.", "The magnetic order is undecided, since the lowest states are too close to rank with confidence. DFT often gives a metal weak moments that the real one lacks, so this one's may not be real.", "Spin–orbit coupling takes the ground state's largest spin moment from 0.17 to 0.05 μB."]}, "run_times": {"this_property": ["Our DFT code, r²SCAN single point with density of states, 3 runs (5 atoms, 16×16×16 k-mesh for the density of states, spin-polarised): from 34 s (9×9×9 k-mesh) to 49 s (13×13×13 k-mesh) on 16 vCPUs (AMD EPYC), summing to 2.1 min."]}}